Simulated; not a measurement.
{"material": "amorphous SiO₂/largely crystalline HfO₂ with an oxide layer of 50% Sr and 50% Y", "family": "dipole layers between amorphous silica and largely crystalline hafnia", "design": {"dopant": "Sr", "codopant": "Y", "share": 50}, "added_cations_1e14_per_cm2": {"Sr": 3.63, "Y": 3.63}, "method": "Learned potentials made this structure. NEP89 quenched the two films, and PET-MAD relaxed them, and then, with every mass set to 25 u, melted the middle of the stack at 5000 K, held it at 3200 K for 4.5 ps, cooled it to 1400 K in 9 ps and then to 100 K, and relaxed it. r²SCAN at 500 eV (PAW, Γ point, dipole correction) then relaxed it for up to 12 steps, towards 0.12 eV/Å. Atoms tagged 0 stayed where the potentials put them, and those tagged 2 moved as one body. The undoped stacks' and crystalline oxides' values were calculated beforehand in the DFT code, with the same PAW files. A threshold shift is the vacuum step of a blank, which is the same stack with a layer of HfO₂, less this stack's.", "check_against_measurements": "This method missed its check: for six elements, differences between mean shifts were 0.32 V off, where 0.25 was allowed and predicting no change gives 0.44. That supports a large change's direction, and not its size. The other quantities are unchecked. Measured with Sr alone, in other stacks: the most negative of five caps of unknown dose (Kirsch et al., Applied Physics Letters, 2008), whose shifts were 0.25 to 0.6 V in size (Sivasubramani et al., VLSI Symposium 2007). Measured with Y alone, in other stacks: −0.14 V for 0.1 nm of its oxide, and −0.22 V for 0.7 nm (Zheng et al., IEEE Transactions on Electron Devices, 2022).", "limits": "There is no silicon channel, gate metal or fixed charge, and the layer was put at the interface by hand. The potentials have no explicit long-range electrostatics. PET-MAD's energies favour large dipoles more than r²SCAN's do, so it probably exaggerates differences between layers. The slab's free faces can set its gap. The melt's height is fixed by an assumed volume for each oxide, which the added thickness mostly repeats.", "note": "This is one small glass. Its step scatters from glass to glass by 0.6 to 1.2 V, depending on the layer, so only the mean of many is a prediction. A state's shares are as the DFT code divides it among the atoms, and another division would give other shares.", "zero_of_the_shifts": "The blank only adds HfO₂ to HfO₂, which should shift nothing, yet its vacuum step lies 0.26 ± 0.05 V from that of the stack with no layer, for an unknown cause. So the zero of these shifts is unsure by about that much, and those from the blank were mostly more negative than the measured ones.", "threshold_shift_of_all_cells_V": {"mean": -0.611, "standard_error": 0.078, "cells": 128, "mean_from_the_stack_with_no_layer": -0.346}, "r2SCAN": {"vacuum_step_hafnia_less_silica_eV": -0.553, "slab_gap_eV": 4.126, "highest_filled_state_shares": {"O": 0.95, "Si": 0.0, "Hf": 0.04, "Sr": 0.0, "Y": 0.01}, "lowest_empty_state_shares": {"O": 0.45, "Si": 0.04, "Hf": 0.49, "Sr": 0.0, "Y": 0.0}, "threshold_shift_V": -0.713, "largest_force_left_eV_per_angstrom": 0.079, "dopants": {"Sr": {"effective_coordination_number": 5.27, "oxygen_bond_angstrom": 2.515, "share_of_its_oxygens_on_Si": 0.41, "share_of_its_oxygens_on_Hf": 0.76}, "Y": {"effective_coordination_number": 5.69, "oxygen_bond_angstrom": 2.297, "share_of_its_oxygens_on_Si": 0.42, "share_of_its_oxygens_on_Hf": 0.58}}, "Si_O_Si_bridges": 43, "oxygens_on_one_Si": 10, "O_O_bonds": 0}, "structure_from_the_learned_potentials": {"cell_angstrom": [10.5, 10.5, 29.0], "elements": "O O Si O O O O O O Si Si O Si Si Si O O O Si O O O Si O O O Si Si O O Si O O O Si O Si O O Si O O O O O Si O Si O Si Si O O Si Si Si O O O O O Si O O O O Si Si O O O O Hf O O Hf Hf O O Hf O O O Hf O O O O O O O O O Hf O O O Hf Hf O O Hf O Hf O O Hf O Hf O Hf O O O Hf O Hf Hf O O O O O Hf Hf O Hf Hf Hf Hf O O O O O O Hf O O O O Hf O O O O Sr Sr Sr O O O Y Y O Y O O Y Sr O O", "tags": "011110111000001011111011111000010110111000100010011000110110111011010101211221211111222112112222112221111222212121111222221121121111112211222222111111111111111111", "positions_angstrom": [[4.499, 5.243, 8.104], [0.376, 1.573, 11.707], [5.28, 4.933, 12.393], [9.982, 9.151, 11.811], [2.384, 7.92, 11.358], [5.368, 9.921, 7.934], [6.783, 7.691, 13.345], [9.917, 2.977, 9.701], [0.187, 6.685, 9.897], [0.792, 3.009, 8.755], [7.914, 2.068, 6.48], [8.447, 5.785, 8.614], [2.76, 0.124, 5.74], [0.438, 2.083, 5.97], [9.067, 6.858, 9.69], [2.792, 8.955, 5.327], [2.586, 5.664, 10.05], [9.202, 0.481, 10.002], [1.494, 6.547, 10.854], [8.211, 6.671, 11.056], [0.883, 5.892, 12.212], [0.823, 3.657, 5.585], [5.244, 7.413, 14.062], [5.932, 0.892, 9.952], [8.879, 8.447, 9.398], [6.046, 1.172, 12.463], [0.193, 6.381, 13.605], [3.788, 9.513, 8.128], [1.086, 4.467, 8.036], [6.609, 2.054, 5.475], [2.963, 7.455, 6.158], [4.613, 7.257, 10.0], [4.731, 3.863, 5.85], [4.89, 9.351, 11.599], [4.181, 5.706, 9.66], [4.02, 1.155, 5.322], [1.963, 2.015, 11.396], [5.458, 7.088, 19.241], [4.597, 6.313, 13.003], [8.201, 5.135, 7.157], [9.337, 1.757, 5.727], [6.716, 5.608, 6.588], [8.458, 2.184, 11.988], [8.079, 3.522, 7.185], [2.84, 0.066, 7.359], [6.01, 0.874, 8.35], [4.947, 4.813, 10.787], [5.057, 2.26, 6.008], [9.622, 5.495, 6.387], [7.455, 1.632, 13.226], [6.033, 0.002, 11.322], [3.342, 8.028, 7.635], [1.396, 0.926, 5.28], [5.08, 5.308, 6.575], [3.838, 8.493, 10.715], [7.703, 6.546, 12.572], [7.493, 1.018, 7.671], [10.471, 10.427, 14.33], [4.944, 3.644, 13.245], [1.676, 6.366, 6.174], [2.773, 0.71, 11.85], [8.917, 9.511, 10.66], [1.955, 2.585, 9.85], [4.261, 6.503, 5.777], [3.326, 9.579, 9.65], [0.765, 7.798, 14.098], [0.707, 5.04, 6.524], [9.531, 1.826, 10.803], [0.707, 1.94, 7.552], [2.227, 3.081, 12.581], [5.08, 1.998, 7.621], [7.41, 9.654, 11.278], [9.152, 4.655, 22.181], [6.945, 2.759, 17.529], [5.012, 1.275, 15.275], [3.9, 2.068, 23.287], [7.4, 2.069, 23.289], [9.056, 10.376, 16.578], [5.649, 6.017, 23.662], [0.651, 0.41, 16.129], [1.972, 9.105, 16.331], [3.229, 0.638, 17.652], [9.15, 7.388, 19.715], [9.377, 8.955, 18.296], [0.396, 8.791, 21.905], [9.153, 3.212, 23.711], [3.9, 8.79, 21.902], [2.481, 0.594, 14.719], [7.218, 5.869, 17.628], [3.904, 6.069, 21.703], [7.549, 2.681, 14.46], [4.223, 8.653, 14.275], [7.394, 8.789, 21.904], [9.144, 9.903, 22.188], [7.398, 6.07, 21.703], [9.145, 0.769, 23.661], [0.226, 2.324, 16.207], [0.255, 6.084, 19.572], [5.648, 9.907, 22.191], [7.404, 3.54, 21.895], [2.149, 3.21, 23.704], [10.49, 1.22, 19.689], [5.478, 1.526, 19.642], [3.49, 1.214, 19.545], [8.942, 2.324, 19.303], [0.4, 6.071, 21.702], [5.652, 4.657, 22.18], [5.648, 0.772, 23.668], [0.397, 7.314, 23.291], [9.564, 7.838, 16.457], [3.898, 7.315, 23.291], [7.84, 0.256, 13.976], [9.144, 8.458, 23.716], [2.496, 10.003, 20.062], [7.406, 6.402, 19.541], [2.891, 6.929, 18.16], [3.932, 5.716, 19.361], [0.398, 2.067, 23.285], [2.148, 6.015, 23.658], [3.902, 3.539, 21.893], [2.148, 0.768, 23.658], [0.396, 0.82, 21.702], [5.99, 4.581, 20.057], [6.936, 2.789, 19.514], [7.394, 7.314, 23.292], [1.801, 2.231, 19.567], [3.633, 2.253, 13.975], [2.148, 9.902, 22.186], [6.007, 7.795, 17.253], [2.456, 8.972, 18.298], [4.142, 4.315, 18.073], [0.554, 10.479, 18.169], [4.353, 8.91, 17.522], [0.404, 5.296, 17.747], [3.906, 0.82, 21.704], [2.148, 8.458, 23.714], [4.066, 10.056, 15.809], [9.037, 4.916, 19.967], [7.395, 0.82, 21.705], [0.4, 3.54, 21.891], [5.645, 8.461, 23.72], [2.152, 4.654, 22.18], [9.148, 6.017, 23.66], [5.651, 3.214, 23.706], [2.068, 5.091, 20.091], [5.562, 6.699, 15.49], [5.437, 4.227, 16.062], [8.964, 4.13, 17.132], [2.035, 3.5, 17.424], [0.704, 7.912, 18.592], [6.261, 9.426, 15.99], [6.893, 5.164, 12.623], [7.149, 0.97, 16.079], [0.999, 6.968, 16.388], [9.049, 6.604, 13.487], [1.408, 9.717, 12.918], [7.414, 8.541, 18.39], [3.12, 3.446, 15.315], [8.867, 8.96, 14.644], [0.08, 3.028, 13.9], [9.324, 10.099, 20.064], [0.373, 5.312, 14.79]]}, "structure_after_r2SCAN": {"cell_angstrom": [10.5, 10.5, 29.0], "elements": "O O Si O O O O O O Si Si O Si Si Si O O O Si O O O Si O O O Si Si O O Si O O O Si O Si O O Si O O O O O Si O Si O Si Si O O Si Si Si O O O O O Si O O O O Si Si O O O O Hf O O Hf Hf O O Hf O O O Hf O O O O O O O O O Hf O O O Hf Hf O O Hf O Hf O O Hf O Hf O Hf O O O Hf O Hf Hf O O O O O Hf Hf O Hf Hf Hf Hf O O O O O O Hf O O O O Hf O O O O Sr Sr Sr O O O Y Y O Y O O Y Sr O O", "tags": "011110111000001011111011111000010110111000100010011000110110111011010101211221211111222112112222112221111222212121111222221121121111112211222222111111111111111111", "positions_angstrom": [[4.499, 5.243, 8.104], [0.462, 1.548, 11.627], [5.414, 4.833, 12.28], [10.101, 9.112, 11.656], [2.457, 7.839, 11.3], [5.368, 9.921, 7.934], [6.85, 7.629, 13.205], [9.939, 3.004, 9.696], [0.275, 6.712, 9.757], [0.792, 3.009, 8.755], [7.914, 2.068, 6.48], [8.447, 5.785, 8.614], [2.76, 0.124, 5.74], [0.438, 2.083, 5.97], [9.146, 6.885, 9.605], [2.792, 8.955, 5.327], [2.644, 5.599, 10.008], [9.279, 0.486, 9.914], [1.542, 6.504, 10.754], [8.333, 6.712, 10.985], [0.873, 5.78, 12.045], [0.823, 3.657, 5.585], [5.343, 7.299, 13.922], [5.958, 0.889, 9.947], [8.946, 8.46, 9.267], [6.152, 1.092, 12.443], [0.257, 6.282, 13.465], [3.788, 9.513, 8.128], [1.086, 4.467, 8.036], [6.609, 2.054, 5.475], [2.963, 7.455, 6.158], [4.682, 7.205, 9.974], [4.731, 3.863, 5.85], [4.983, 9.301, 11.537], [4.233, 5.66, 9.652], [4.02, 1.155, 5.322], [2.057, 1.958, 11.305], [5.683, 6.946, 19.049], [4.696, 6.194, 12.873], [8.201, 5.135, 7.157], [9.337, 1.757, 5.727], [6.716, 5.608, 6.588], [8.532, 2.17, 11.931], [8.079, 3.522, 7.185], [2.84, 0.066, 7.359], [6.01, 0.874, 8.35], [5.04, 4.714, 10.69], [5.057, 2.26, 6.008], [9.622, 5.495, 6.387], [7.565, 1.593, 13.175], [6.125, -0.049, 11.279], [3.342, 8.028, 7.635], [1.396, 0.926, 5.28], [5.08, 5.308, 6.575], [3.912, 8.438, 10.684], [7.796, 6.507, 12.469], [7.493, 1.018, 7.671], [10.614, 10.29, 14.2], [5.129, 3.528, 13.121], [1.676, 6.366, 6.174], [2.861, 0.644, 11.725], [9.013, 9.5, 10.547], [1.997, 2.564, 9.778], [4.261, 6.503, 5.777], [3.353, 9.532, 9.649], [0.924, 7.662, 13.928], [0.707, 5.04, 6.524], [9.599, 1.805, 10.758], [0.707, 1.94, 7.552], [2.369, 3.01, 12.486], [5.08, 1.998, 7.621], [7.505, 9.623, 11.169], [9.399, 4.476, 21.932], [7.203, 2.644, 17.358], [5.197, 1.163, 15.136], [4.147, 1.889, 23.037], [7.647, 1.89, 23.039], [9.243, 10.246, 16.449], [5.896, 5.838, 23.412], [0.864, 0.267, 15.964], [2.185, 8.967, 16.125], [3.407, 0.513, 17.416], [9.382, 7.207, 19.493], [9.606, 8.77, 18.112], [0.643, 8.612, 21.656], [9.4, 3.034, 23.461], [4.147, 8.611, 21.653], [2.644, 0.486, 14.556], [7.425, 5.753, 17.379], [4.151, 5.89, 21.454], [7.673, 2.639, 14.413], [4.33, 8.536, 14.111], [7.641, 8.61, 21.654], [9.392, 9.724, 21.939], [7.645, 5.892, 21.454], [9.392, 0.59, 23.412], [0.444, 2.178, 16.052], [0.468, 5.893, 19.337], [5.895, 9.728, 21.942], [7.652, 3.361, 21.646], [2.396, 3.031, 23.455], [10.747, 1.042, 19.464], [5.731, 1.365, 19.383], [3.743, 1.041, 19.313], [9.195, 2.137, 19.119], [0.647, 5.892, 21.452], [5.9, 4.478, 21.93], [5.896, 0.593, 23.418], [0.644, 7.135, 23.042], [9.796, 7.708, 16.276], [4.146, 7.136, 23.042], [8.028, 0.227, 13.881], [9.391, 8.28, 23.466], [2.746, 9.831, 19.827], [7.624, 6.242, 19.312], [3.169, 6.757, 17.858], [4.166, 5.557, 19.123], [0.645, 1.888, 23.036], [2.395, 5.836, 23.408], [4.149, 3.36, 21.644], [2.395, 0.589, 23.409], [0.643, 0.641, 21.452], [6.237, 4.421, 19.817], [7.205, 2.624, 19.329], [7.642, 7.135, 23.043], [2.061, 2.055, 19.379], [3.799, 2.138, 13.837], [2.395, 9.723, 21.937], [6.206, 7.655, 17.074], [2.674, 8.799, 18.081], [4.39, 4.137, 17.872], [0.799, 10.278, 17.968], [4.586, 8.826, 17.35], [0.617, 5.138, 17.503], [4.153, 0.641, 21.455], [2.395, 8.279, 23.465], [4.256, 9.943, 15.639], [9.258, 4.734, 19.718], [7.643, 0.641, 21.455], [0.647, 3.361, 21.642], [5.892, 8.282, 23.471], [2.399, 4.475, 21.93], [9.396, 5.838, 23.41], [5.898, 3.036, 23.457], [2.307, 4.93, 19.825], [5.666, 6.563, 15.329], [5.676, 4.073, 15.862], [9.159, 4.031, 16.824], [2.251, 3.362, 17.278], [0.958, 7.709, 18.387], [6.49, 9.266, 15.782], [7.025, 5.102, 12.471], [7.338, 0.845, 15.991], [1.234, 6.818, 16.175], [9.126, 6.574, 13.406], [1.535, 9.61, 12.797], [7.64, 8.372, 18.195], [3.3, 3.349, 15.152], [8.974, 8.868, 14.562], [0.24, 2.909, 13.788], [9.56, 9.937, 19.839], [0.431, 5.183, 14.62]]}, "run_times": ["melt and quench of 2 cells with the learned potential PET-MAD, 64 runs (162 atoms): 1,998 to 7,492 s each on 4 vCPUs (AMD EPYC, Intel Xeon).", "r²SCAN relaxation, 128 runs (162 atoms): 122 to 1,138 s each on 16 vCPUs (AMD EPYC, Intel Xeon).", "HSE06 single point, 4 runs (162 atoms): 464 to 1,174 s each on 16 vCPUs (AMD EPYC, Intel Xeon)."]}